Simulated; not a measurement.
{"formula": "Ta3GaC2", "space_group": "P6_3/mmc", "property": "dilute substitutional solute", "of": {"solute": "Si"}, "method": {"name": "r²SCAN supercell, relaxed in a fixed cell and corrected for its strain", "program": "dft", "known_error": "In pure non-magnetic metals, plain r²SCAN missed 22 measured heats of solution by 0.13 eV on average and up to 0.5, 32 changes of volume by 0.6 Å³ and up to 3.8, with transition metals' the worst, and 18 bindings with a vacancy by 0.07 eV and up to 0.2, and all three heats at saturation were 0.3 to 0.7 eV too high; no compound was checked."}, "notes": ["One atom of Si took the place of one of Ga or C or Ta in a supercell of 108 atoms that repeats every 9.3 Å, and the atoms were relaxed in the fixed cell. Each of four unlike sites was calculated.", "An element's sites are numbered in the order in which the structure lists them.", "The values leave out spin–orbit coupling."], "values": {"replaces": "Ga", "heat_of_solution_from_its_element_eV": 0.05, "chemical_potential_of_the_replaced_atom_for_that_heat_from_its_element_eV": -0.29, "heat_of_solution_at_saturation_eV": 0.55, "change_of_volume_Å3_per_solute_atom": -2.2}, "structure": {"cell": {"a": 3.095, "c": 18.964}, "sites": [["Ta", "2a", 0, 0, 0], ["Ta", "4f", "1/3", "2/3", 0.1354], ["Ga", "2b", 0, 0, 0.25], ["C", "4f", "1/3", "2/3", 0.5689]], "relaxed_in": "r²SCAN", "starting_structure": "a calculated one, made by putting other elements into a structure from the Materials Project or the Crystallography Open Database and relaxing it with the learned potential PET-OMat"}, "ground_state": {"method": "r²SCAN", "program": "dft", "energy_above_hull_meV_per_atom": 0, "magnetic_order": "none"}, "notes_on_the_results": {"notes": ["Its heat of solution on Ga is 0.05 eV, counted from Si (space group Fd-3m). That is for the growth of the host that favours the solute most, with a chemical potential, counted from the element at 0 K, of −0.29 eV for Ga, in equilibrium with solid Ta₄C₃ from our own calculations and solid Ta₂C from the Materials Project. The heat would be 3.02 eV on C, 3.07 eV on Ta2 and 3.62 eV on Ta1, in the growth that favours each. So those differences needn't be site preferences. The Si prefers the site of Ga to that of C by 3.11 eV where the host is grown poorest in Ga, the site of Ga to that of C by 2.89 eV where it is poorest in C, and the site of Ga to that of Ta2 by 2.73 eV where it is poorest in Ta. At saturation the heat on Ga is 0.55 eV, with chemical potentials, counted from the elements at 0 K, of −0.22 eV for Si and −0.02 eV for Ga, in equilibrium with solid Ta₄GaC₃ from our own calculations, solid TaSi₂ from the Materials Project and solid Ta₅Si₃ from the Materials Project. That heat depends on how stable solid Ta₄GaC₃ really is, for which only a predicted structure was used. The higher the heat at saturation, the less dissolves.", "With the Si on Ga, relaxing moves the nearest atoms: 6 Ta by 0.05 Å inwards; 6 Ga by 0.04 Å outwards. The Si stays on the site, and as nearest neighbours has 6 Ta at 2.77 Å and 6 Ga at 3.13 Å. By the cell's stress and the host's bulk modulus, each atom of Si would shrink the crystal by 2.2 Å³, or 17% of a mean atom's volume. This state has no moments, and no run started with one on the solute.", "On C the Si would change the volume by +11.3 Å³, and has 6 Ta at 2.33 to 2.42 Å. On Ta2 it would change the volume by −1.2 Å³, and has 3 C at 1.95 Å. On Ta1 it would change the volume by −5.2 Å³, and has 6 C at 2.09 Å.", "No site between the atoms was calculated. Each cell was relaxed again after the Si had been pushed 0.3 Å off its place, so that no symmetry could hold it. That gained no more than 0.02 eV. A lower form may still have been missed. Zero-point motion and the entropy of vibrations are left out."]}, "run_times": {"this_property": ["Choice of a supercell: 2 s on 16 vCPUs (AMD EPYC).", "r²SCAN single point, 3 runs (12 atoms, 1,323 k-points): 25 to 34 s each on 4 vCPUs (Intel Xeon), summing to 93 s.", "r²SCAN single point, 8 runs (108 atoms): from 66 s to 6.8 min (both of those: 147 k-points) on 16 vCPUs, summing to 26 min.", "r²SCAN relaxation in a fixed cell, 12 runs (108 atoms, 18 k-points): from 47 s (4 steps) to 6.6 min (6 steps) on 16 vCPUs, summing to 31 min.", "Together these used 15 vCPU-hours.", "Its runs, timed or not, include those on the perfect crystal, but not any shared ones behind its elements' energies and its competing phases."]}}